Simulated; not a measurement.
{"formula": "Sr2CaSnSe4", "space_group": "P2/m", "property": "band gap under pressure", "method": {"name": "r²SCAN+rVV10, from cells of slightly less and more volume with the shape and atoms relaxed, at 0 K", "program": "dft", "known_error": "In our tests of r²SCAN on nine mostly stiff crystals without moments, the gap's dE/d ln V was on average 1.0 eV from the measured one and its dE/dP 7 meV per GPa, though a soft crystal's error per GPa can be many times that."}, "notes": ["The slopes leave out spin–orbit coupling, which can change them.", "The remaining notes are on the crystal's structure and ground state.", "The gap in r²SCAN+rVV10 is typically 20 to 30% too narrow, by our tests."], "caution": "Some of these results are doubtful; see the notes after them.", "values": {"gap_slope_with_pressure_meV_per_GPa": null, "gap_slope_with_log_volume_eV": null, "least_direct_gap_slope_with_log_volume_eV": 0.53, "hydrostatic_bulk_modulus_GPa": 50.3}, "structure": {"cell": {"a": 7.47, "b": 4.32, "c": 7.512, "beta": 109.41}, "sites": [["Sr", "1a", 0, 0, 0], ["Sr", "1f", 0, 0.5, 0.5], ["Ca", "1e", 0.5, 0.5, 0], ["Sn", "1g", 0.5, 0, 0.5], ["Se", "2m", 0.2611, 0, 0.7567], ["Se", "2n", 0.2586, 0.5, 0.2489]], "relaxed_in": "r²SCAN+rVV10", "starting_structure": "a calculated one from the Alexandria database"}, "ground_state": {"method": "r²SCAN+rVV10", "program": "dft", "energy_above_hull_meV_per_atom": 43, "band_gap_eV": 2.0, "band_gap_with_spin_orbit_eV": 1.98, "magnetic_order": "none"}, "notes_on_the_results": {"notes": ["With 2% less and more volume (steps of 0.02 in ln V), and the shape and atoms relaxed, the pressure changes by +1.05 and −0.96 GPa, which is a bulk modulus of 50.3 GPa. Each 1% of volume changes a by 0.34%, b by 0.35% and c by 0.32%, and the angles too.", "The r²SCAN+rVV10 gap changes by −102 meV when squeezed and by +44 meV when stretched. Those make no single slope, as the bottom of the conduction bands moves to another k-point when stretched. The squeezed side alone gives a dE/d ln V of 5.11 eV and the stretched side 2.18, and neither counts as a result.", "The least direct gap changes by −12 meV when squeezed and by +9 meV when stretched, so its dE/d ln V is 0.53 eV and its dE/dP is −10.6 meV per GPa.", "A slope of under 1 eV in the volume is within the method's error, so even its sign is unsure."]}, "run_times": {"this_property": ["r²SCAN+rVV10 relaxation in a fixed cell, 7 runs (8 atoms, 168 k-points): from 8 s to 13 s (both of those: 3 steps) on 16 vCPUs (AMD EPYC), summing to 76 s.", "r²SCAN+rVV10 single point with band energies, 3 runs (8 atoms, 48 k-points, bands at 47 k-points): 16 to 17 s each on 4 vCPUs (AMD EPYC), summing to 50 s.", "Together these used 24 vCPU-minutes."]}}